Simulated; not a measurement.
{"formula": "CaInAlF6", "space_group": "P312", "property": "Pockels effect", "method": {"name": "r²SCAN perturbation theory for χ⁽²⁾, the Raman tensors, the Born charges and the vibrations at Γ, in a clamped cell at 0 K and at low optical frequency", "program": "The DFT code for χ⁽²⁾, the Raman tensors and the refractive indices for the vibrations, the Born charges and the clamped permittivity for the crystal's structure, with our own scripts for combining those by Veithen, Gonze and Ghosez's formula", "known_error": "In our tests on ten bulk crystals with gaps over 1.5 eV in r²SCAN, a main entry was typically 16% from the measured one and 0.6 to 1.3 times it, but three or four times off against films of AlN and GaN, and other entries were rougher."}, "notes": ["r is in Voigt's notation, with x along a and z along c. Symmetry gives the entries that aren't listed, and all change sign in the inverted crystal.", "Each largest value is over all polarisations of the light and directions of the field. The field's sense, which isn't given, is the one that makes r positive, and its parts' signs follow that.", "A field E changes the refractive index n by −n³rE/2.", "A direction in square brackets is a lattice vector's.", "The remaining notes are on the crystal's structure and ground state.", "The gap of a halide in r²SCAN is typically 25 to 35% too narrow, by our tests."], "structure": {"cell": {"a": 5.573, "c": 5.645}, "sites": [["Ca", "1a", 0, 0, 0], ["In", "1d", "1/3", "2/3", 0.5], ["Al", "1e", "2/3", "1/3", 0], ["F", "6l", 0.3904, 0.0725, 0.8172]], "relaxed_in": "r²SCAN", "starting_structure": "a calculated one from the Alexandria database"}, "values": {"largest_r_pm_per_V": 0.61, "largest_n3r_pm_per_V": 2.15, "largest_n3r_over_the_permittivity_along_the_field_pm_per_V": 0.22, "of_the_largest_r": {"light_polarised": "at θ = 62° from z and φ = 60° from x", "field": "along [1 −1 0]", "electrons_part_pm_per_V": 0.46, "ions_part_pm_per_V": 0.15, "clamped_permittivity_along_the_field": 9.57, "vibrations_that_give_most": [{"frequency_cm-1": 273, "part_pm_per_V": 0.46, "kinetic_energy": "62% on F and 37% on Ca"}, {"frequency_cm-1": 560, "part_pm_per_V": -0.25, "kinetic_energy": "65% on Al and 34% on F"}, {"frequency_cm-1": 56, "part_pm_per_V": 0.12, "kinetic_energy": "61% on In and 27% on F"}]}, "r_pm_per_V": {"r22": -0.43, "r41": 0.33}, "electrons_parts_pm_per_V": {"r22": -0.59, "r41": 0.0}, "ions_parts_pm_per_V": {"r22": 0.16, "r41": 0.33}, "refractive_indices_for_light_polarised": {"across c": 1.526, "along c": 1.515}}, "ground_state": {"method": "r²SCAN", "program": "dft", "energy_above_hull_meV_per_atom": 85, "magnetic_order": "none"}, "notes_on_the_results": {"notes": ["The electrons' response keeps r²SCAN's own gap, which is about 4.7 eV on its k-mesh, though a mesh can miss the band edges. The cell is clamped, as above its acoustic resonances, so the part that a piezoelectric strain adds is left out.", "The product n³r is largest for about the same light and field as r.", "The ratio of n³r to the clamped permittivity along the field is largest for about the same light and field as r.", "The structure was relaxed with older ones. The vibrations and the Born charges have the older ones too."]}, "run_times": {"this_property": ["r²SCAN DFPT Γ-point phonons, permittivity and Born charges with their ground state (9 atoms, 4×4×4 k-mesh, further k-points of its own for the field's response): 11 s on 16 vCPUs (AMD EPYC).", "r²SCAN DFPT Raman tensors and χ⁽²⁾ with their ground state (9 atoms, 3×3×3 k-mesh, further k-points of its own for the field's response): 46 s on 16 vCPUs (Intel Xeon).", "Together these used 15 vCPU-minutes."]}}